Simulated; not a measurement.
{"property": "formation energy and charge levels of a defect in a 2D semiconductor or insulator", "host": "monolayer SnSe (puckered)", "formula": "SnSe", "defect": "a vacancy on a site of Sn beside a vacancy on a site of Se", "symbol": "v_Sn–v_Se", "series": ["Atoms on a site of Sn, beside a vacancy on a site of Se, in monolayer SnSe, with what is put in changing", "Monolayers with a vacancy on the site of a cation beside a vacancy on the site of an anion, with the host changing"], "method": "Plane-wave PAW DFT in our DFT code, on a free-standing monolayer that repeats only in its plane, with no symmetry and no vibrations. r²SCAN+rVV10 made 81 rough relaxations in a cell of 48 sites at one k-point, from different sites, remade bonds, random moves and net spins, and from the lowest neutral shapes among 120 relaxations in a learned potential. The search had no starts from the learned potential PET-MAD. In 3,051 other cases its starts gave a neutral form over 0.1 eV (4% of a typical gap) below the other first starts' in 1.0%, and such a form of another defect in 2.4%. That test covered only neutral states. r²SCAN+rVV10 relaxed the lowest few at each charge in the main cell of 100 sites at Γ, and HSE06, which has no dispersion here, relaxed the lowest few of those, and each charge's shape at the next. r²SCAN+rVV10 also tried HSE06's lowest. rev-vdW-DF2 relaxed only r²SCAN+rVV10's lowest, or failing that HSE06's. Each of these three functionals has its own lattice, which is held. Forces were brought under 0.025 eV/Å. The charges from −2 to +2 were tried. The screened hybrid is a single point on HSE06's structure. It is r²SCAN with a share of exact exchange that follows the sheet's calculated screening, from 7% at short range to 100% at long range. Spin–orbit coupling is only in the values that name it, which are single points with any moment along the normal. Each listed charge's lowest state in the main cell was tested by our DFT code's search for lower electronic states. A charged cell is corrected to a lone defect by our own form of the dielectric-slab correction (after Komsa and others, Phys. Rev. X 4, 031044), with r²SCAN+rVV10's static polarisabilities and the far atoms' potentials.", "lab_check_and_known_error": "This kind missed its lab check for levels, sites and ionisation energies, and passed it for the type of doping. The levels were measured by tunnelling in Mo and W dichalcogenides on substrates, while these sheets are free, and are themselves uncertain by 0.1 to 0.35 eV. With spin–orbit shifts added, HSE06's one-electron levels missed 21 measured depths by 0.30 eV on average (14% of the gap, against a mark of 10%), mostly by being shallower, and ordered 87% of clearly different pairs rightly. Its charge transition levels missed 12 by 0.29 eV (15%), the screened hybrid's by 0.27 (14%), and both ordered only 55% rightly. HSE06 had the measured type of doping in 24 of 26 cases, and the site, shape or spin in 10 of 14, some of them measured on thicker crystals, and two hosts' ionisation energies missed by 3% on average. Before doubtful measurements were set aside those were 25 of 29, 10 of 15 and, for three hosts, 6%. No formation energy was checked against a measurement. In r²SCAN+rVV10, and mostly in Mo and W dichalcogenides, a cell about twice as large moved formation energies and levels by 0.02 eV on average (under 1% of the mean energy or gap), though a shallow carrier's can move by 0.2. In that functional VASP repeated 49 formation energies to 0.02 eV on average (0.7% of their mean size), and 99 levels to under 0.01 eV (0.3% of the gap). In 59 cases from across this kind, a search with three times the starts found an HSE06 state that was over 0.1 eV lower (4% of a typical gap) at 10 of 195 charges, by up to 0.85 eV, though at none in a Mo or W dichalcogenide.", "definitions": "A defect counts as named while its guests stay near their sites and no other atom leaves its own by most of a bond. Other defects of the same atoms, such as swaps, weren't searched in full. Charge transition levels are thermodynamic, between the lowest shapes and spins found at each charge, and include the weakly screened energy of charging a sheet in vacuum. Of the band gaps, only the screened hybrid's and G₀W₀'s have that energy too, so a level just beyond another method's edge (a negative depth) can be inside a free sheet's gap. The screened hybrid's depths can be a few tenths of an eV too large, as its gap is mostly wider than G₀W₀'s and lacks spin–orbit coupling. A substrate or a dielectric would narrow the gap, and make donors and acceptors shallower. A carrier spreads over the cell if its mean weight on the outer half of the atoms is over 60% of that on all. A charge that is only such a carrier isn't counted, and a method that doesn't hold a charge has no value for its levels. A defect that is positive at mid-gap acts as a donor, and one that is negative as an acceptor, while a neutral one may still be a deep trap. There two charges are given where a level lies within 0.1 eV, and a neutral defect's spread carrier counts as given up. The screening length is 2π times the in-plane polarisability. One-electron levels are Kohn–Sham eigenvalues above that method's valence band, aligned by the far atoms with no charge correction. They're among the ten bands on either side of the last filled one, less those that spread over the cell. Without spin or spin–orbit coupling each holds two electrons. HSE06's solid reservoirs have r²SCAN+rVV10's cells, which are scaled to its own minimum unless they hold layers, chains or molecules. In a limit that is rich in one of the host's elements, the monolayer sets the other's, and no further compound is considered. A method in which the monolayer is unstable against its elements has no such limits. Heights count from the bent sheet, and nearest atoms are in Å from the defect's middle, with z along the normal. Moments are Hirshfeld's. A small v is a vacancy.", "notes": ["In HSE06 and r²SCAN+rVV10 neutral v_Sn–v_Se is metastable, since the same atoms are lower as another defect, which is described at the end. No barrier between them was calculated, and no other neutral value is of that form.", "v_Sn–v_Se(+2) fits the model of its charge poorly, so its correction is less sure.", "v_Sn–v_Se(-2) fits the model of its charge poorly, so its correction is less sure.", "At the charge +1, HSE06 didn't hold a further hole at the defect.", "In HSE06 the charge -1 is stable over less than 0.15 eV, which is within the method's error."], "host_values": {"lattice_constants_Å": {"HSE06": [4.196, 4.51], "r²SCAN+rVV10": [4.168, 4.492], "rev-vdW-DF2": [4.267, 4.393]}, "bonds_in_HSE06_Å": {"Sn–Se": [2.69, 2.82]}, "band_gap_eV": {"HSE06": 1.6, "screened hybrid": 2.19, "r²SCAN+rVV10": 1.39, "rev-vdW-DF2": 1.01, "r²SCAN+rVV10 with spin–orbit coupling": 1.3, "G₀W₀ from r²SCAN, on HSE06's structure": 2.22}, "valence_band_from_the_vacuum_eV": {"HSE06": -4.77, "screened hybrid": -5.08, "r²SCAN+rVV10": -4.65, "rev-vdW-DF2": -4.53, "r²SCAN+rVV10 with spin–orbit coupling": -4.64}, "static_screening_length_in_r²SCAN+rVV10_Å": 116.7, "carriers_trapped_by_the_perfect_sheet": {"about": "In the same cells and methods, the sheet with no defect was searched for a pair of holes or of electrons that traps itself, from joined atoms and broken bonds, and in HSE06 for a single carrier, from a few distortions. A positive depth means that they are lower trapped than in the band, and a negative one that the state is metastable. No barrier to trapping was calculated, and none of this was checked against a measurement.", "states": [{"carriers": "two electrons", "structure_in_HSE06": "Of the host's atoms, these have drawn together: Se–Sn from 3.37 to 2.87 Å, Se–Sn from 3.37 to 2.95 Å and Sn–Sn from 4.20 to 3.13 Å. Of the host's atoms, these have drawn apart: Se–Sn from 2.82 to 3.43 Å (×2). The sheet bends by 0.4 Å across the cell.", "transition": "(0/-2)", "below_the_conduction_band_eV": {"HSE06": -0.22, "screened hybrid": 0.1, "r²SCAN+rVV10": -0.31}}]}, "formation_energy_eV_per_formula_unit": {"HSE06": -0.79, "r²SCAN+rVV10": -0.65, "rev-vdW-DF2": -0.69}}, "formation_energy_when_neutral_eV": {"caution": "Some of these results are doubtful; see the notes after them.", "from α-Sn and solid Se (P3_121)": {"HSE06": 2.05, "r²SCAN+rVV10": 2.04, "rev-vdW-DF2": 1.93}, "Sn-rich": {"HSE06": 1.26, "r²SCAN+rVV10": 1.39, "rev-vdW-DF2": 1.25}, "Se-rich": {"HSE06": 1.26, "r²SCAN+rVV10": 1.39, "rev-vdW-DF2": 1.25}, "notes_on_the_results": {"caution": ["At the charge 0 the same atoms were 0.4 eV lower as another defect, in HSE06, which isn't counted."]}}, "energy_to_part_it_into_its_two_neutral_defects_eV": {"HSE06": 1.35, "r²SCAN+rVV10": 1.45, "rev-vdW-DF2": 1.49}, "charge_with_the_Fermi_level_at_mid_gap": {"HSE06": "0", "screened hybrid": "0", "r²SCAN+rVV10": "0", "rev-vdW-DF2": "0"}, "charges_stable_within_the_gap": {"HSE06": [0, -1, -2], "screened hybrid": [2, 0, -1, -2]}, "charge_transition_levels": [{"transition": "(+2/0)", "caution": "Some of these results are doubtful; see the notes after them.", "from_the_vacuum_eV": {"HSE06": -4.88, "screened hybrid": -4.93, "r²SCAN+rVV10": -4.95, "r²SCAN+rVV10 with spin–orbit coupling": -4.95}, "above_the_valence_band_eV": {"HSE06": -0.11, "screened hybrid": 0.15, "r²SCAN+rVV10": -0.29, "r²SCAN+rVV10 with spin–orbit coupling": -0.3}, "below_the_conduction_band_eV": {"HSE06": 1.71, "screened hybrid": 2.04, "r²SCAN+rVV10": 1.68, "r²SCAN+rVV10 with spin–orbit coupling": 1.61}, "notes_on_the_results": {"caution": ["At the charge 0 the same atoms were 0.4 eV lower as another defect, in HSE06, which isn't counted. In the screened hybrid the two carriers come together (negative U), as no stable state was found at the charge +1."]}}, {"transition": "(0/-1)", "caution": "Some of these results are doubtful; see the notes after them.", "from_the_vacuum_eV": {"HSE06": -3.69, "screened hybrid": -3.78, "r²SCAN+rVV10": -3.74, "rev-vdW-DF2": -3.73, "r²SCAN+rVV10 with spin–orbit coupling": -3.75}, "above_the_valence_band_eV": {"HSE06": 1.08, "screened hybrid": 1.3, "r²SCAN+rVV10": 0.91, "rev-vdW-DF2": 0.81, "r²SCAN+rVV10 with spin–orbit coupling": 0.89}, "below_the_conduction_band_eV": {"HSE06": 0.52, "screened hybrid": 0.89, "r²SCAN+rVV10": 0.47, "rev-vdW-DF2": 0.2, "r²SCAN+rVV10 with spin–orbit coupling": 0.41}, "notes_on_the_results": {"caution": ["At the charge 0 the same atoms were 0.4 eV lower as another defect, in HSE06, which isn't counted."]}}, {"transition": "(-1/-2)", "from_the_vacuum_eV": {"HSE06": -3.58, "screened hybrid": -3.6, "r²SCAN+rVV10": -3.59, "rev-vdW-DF2": -3.66, "r²SCAN+rVV10 with spin–orbit coupling": -3.6}, "above_the_valence_band_eV": {"HSE06": 1.19, "screened hybrid": 1.48, "r²SCAN+rVV10": 1.07, "rev-vdW-DF2": 0.88, "r²SCAN+rVV10 with spin–orbit coupling": 1.04}, "below_the_conduction_band_eV": {"HSE06": 0.41, "screened hybrid": 0.71, "r²SCAN+rVV10": 0.32, "rev-vdW-DF2": 0.13, "r²SCAN+rVV10 with spin–orbit coupling": 0.26}}], "agreement_of_the_methods": "HSE06, r²SCAN+rVV10 and rev-vdW-DF2 agree on the sign of the formation energy from the elements, and span 0.12 eV, or 6% of the largest. HSE06, screened hybrid, r²SCAN+rVV10 and rev-vdW-DF2 agree on its charge at mid-gap. From the vacuum, the 3 functionals' (+2/0) levels span 0.07 eV, or 4% of HSE06's gap. From the vacuum, the 4 functionals' (0/-1) levels span 0.09 eV, or 6% of HSE06's gap. From the vacuum, the 4 functionals' (-1/-2) levels span 0.08 eV, or 5% of HSE06's gap.", "states": [{"charge": 2, "method": "HSE06", "net_spin_μB": 0, "structure": "One Sn lies 1.38 Å inwards and 0.35 Å sideways from a site of Sn, with 3 Se at 2.74 Å. A site of Sn is empty, and around it Se–Se is 3.73 Å, against 3.95 Å in the perfect sheet. A site of Se is empty. Of the host's atoms, these have drawn together: Se–Sn from 3.37 to 2.56 Å, Se–Sn from 3.37 to 2.74 Å, Se–Sn from 3.37 to 2.77 Å, Se–Sn from 3.37 to 2.88 Å and Se–Sn from 3.37 to 2.98 Å. Of the host's atoms, these have drawn apart: Se–Sn from 2.82 to 3.36 Å, Se–Sn from 2.82 to 3.48 Å and Se–Sn from 2.82 to 3.77 Å. The sheet bends by 0.5 Å across the cell.", "Bader_charges_e": ["Sn +0.82"], "one_electron_levels_in_the_gap_eV": {"HSE06": ["1.30: empty, 55% on Se, 45% on Sn"], "r²SCAN+rVV10 with spin–orbit coupling": ["0.64 (×2): empty", "1.17 (×2): empty"]}, "charge_correction_eV": 1.6, "nearest_atoms": ["Sn -0.78 -0.69 0.07", "Se 1.94 1.75 -0.13", "Se 1.20 -2.04 -1.23", "Se -2.01 1.46 -1.10", "Se -2.57 -2.45 -1.03", "Sn -2.67 1.82 1.56", "Sn 1.59 -2.80 1.37", "Se -0.35 4.20 1.34", "Sn -2.64 -3.06 1.62", "Se 3.86 4.33 1.50", "Se 4.27 -0.83 1.24", "Sn 0.00 3.38 -1.21", "Sn 3.34 -0.24 -1.39", "Sn 3.66 3.73 -1.10", "Sn -4.66 -0.58 -1.34", "Se -4.67 -0.14 1.33"], "next_states_found": [{"higher_by_eV": {"HSE06": 0.11}, "net_spin_μB": 0, "structure": "A site of Sn is empty, and around it Se–Se is 3.75 Å, against 3.95 Å in the perfect sheet. A site of Se is empty, and around it Sn–Sn is 4.91 Å, against 4.20 Å in the perfect sheet. The two sites are 2.82 Å apart. Of the host's atoms, these have drawn together: Se–Sn from 3.37 to 2.56 Å, Se–Sn from 3.37 to 2.74 Å, Se–Sn from 3.37 to 2.79 Å, Se–Sn from 3.37 to 2.81 Å and Se–Sn from 3.37 to 2.88 Å. Of the host's atoms, these have drawn apart: Se–Sn from 2.82 to 3.42 Å, Se–Sn from 2.82 to 3.43 Å and Se–Sn from 2.82 to 3.74 Å. The sheet bends by 0.4 Å across the cell."}]}, {"charge": 0, "method": "HSE06", "net_spin_μB": 0, "structure": "One Sn lies 1.25 Å inwards and 0.44 Å sideways from a site of Sn, with 3 Se at 2.73, 2.78 and 2.97 Å. A site of Sn is empty, and around it Se–Se is 4.31 Å, against 3.95 Å in the perfect sheet. A site of Se is empty. Of the host's atoms, these have drawn together: Se–Sn from 3.37 to 2.85 Å and Se–Sn from 3.37 to 2.93 Å.", "Bader_charges_e": ["Sn +0.85"], "one_electron_levels_in_the_gap_eV": {"HSE06": ["1.41: empty, 69% on Sn, 32% on Se"], "r²SCAN+rVV10 with spin–orbit coupling": ["1.12 (×2): empty"]}, "nearest_atoms": ["Sn -0.50 -0.66 -0.14", "Se -2.61 -2.48 -1.16", "Se 1.13 -2.66 -1.04", "Se 1.00 1.28 -1.45", "Se 3.48 -0.80 1.39", "Sn -3.11 1.56 1.40", "Se 3.31 3.77 1.28", "Sn -2.82 -3.15 1.44", "Se -2.88 1.60 -1.27", "Se -0.76 3.87 1.17", "Sn 1.25 -3.29 1.60", "Sn 3.19 3.22 -1.33", "Sn 3.38 -0.97 -1.27", "Sn -4.89 -0.91 -1.40", "Sn 5.42 1.15 1.53", "Sn -0.76 3.39 -1.51"], "next_states_found": [{"higher_by_eV": {"HSE06": 0.11}, "net_spin_μB": 0, "structure": "A site of Sn is empty, and around it Se–Se is 3.80 Å, against 3.95 Å in the perfect sheet. A site of Se is empty, and around it Sn–Sn is 4.91 Å, against 4.20 Å in the perfect sheet. The two sites are 2.82 Å apart. Of the host's atoms, these have drawn together: Se–Sn from 3.37 to 2.79 Å, Se–Sn from 3.37 to 2.84 Å and Se–Sn from 3.37 to 2.87 Å."}]}, {"charge": -1, "method": "HSE06", "net_spin_μB": 1, "structure": "A site of Sn is empty, and around it Se–Se is 4.26 Å, against 3.95 Å in the perfect sheet. A site of Se is empty, and around it Sn–Sn is 3.18 Å, against 4.20 Å in the perfect sheet. The two sites are 2.82 Å apart. Of the host's atoms, these have drawn together: Se–Sn from 3.37 to 2.89 Å and Sn–Sn from 4.20 to 3.18 Å. The sheet bends by 0.2 Å across the cell.", "largest_moments_μB": ["Sn 0.40", "Sn 0.25"], "one_electron_levels_in_the_gap_eV": {"HSE06": ["0.19: up, filled, 57% on Sn, 43% on Se", "1.04: down, empty, 74% on Sn, 26% on Se"], "r²SCAN+rVV10 with spin–orbit coupling": ["0.21: filled", "0.81: empty"]}, "charge_correction_eV": 0.46, "nearest_atoms": ["Sn -1.12 -1.14 -1.03", "Sn -2.82 0.60 1.03", "Se 1.02 1.14 -1.48", "Se 3.22 -1.11 1.39", "Se 3.11 3.46 1.16", "Sn -3.11 -3.50 1.22", "Se -1.05 3.45 1.09", "Sn 0.93 -3.56 1.53", "Se 0.87 -3.05 -1.10", "Sn 2.99 -1.19 -1.26", "Se -3.10 -3.13 -1.45", "Sn 3.04 2.99 -1.50", "Se -5.17 -0.89 1.06", "Sn 5.18 0.84 1.46", "Se -3.16 1.32 -1.54"], "next_states_found": [{"higher_by_eV": {"HSE06": 0.07}, "net_spin_μB": 1, "structure": "A site of Sn is empty, and around it Se–Se is 4.17 Å, against 3.95 Å in the perfect sheet. A site of Se is empty, and around it Sn–Sn is 3.77 Å, against 4.20 Å in the perfect sheet. The two sites are 2.82 Å apart. Of the host's atoms, these have drawn together: Se–Sn from 3.37 to 2.90 Å and Se–Sn from 3.37 to 2.91 Å."}]}, {"charge": -2, "method": "HSE06", "net_spin_μB": 0, "structure": "A site of Sn is empty, and around it Se–Se is 4.19 Å, against 3.95 Å in the perfect sheet. A site of Se is empty, and around it Sn–Sn is 3.16 Å, against 4.20 Å in the perfect sheet. The two sites are 2.82 Å apart. Of the host's atoms, these have drawn together: Se–Sn from 3.37 to 2.87 Å, Se–Sn from 3.37 to 2.92 Å and Sn–Sn from 4.20 to 3.16 Å. The sheet bends by 0.2 Å across the cell.", "one_electron_levels_in_the_gap_eV": {"HSE06": ["0.36: filled, 74% on Sn, 26% on Se"], "r²SCAN+rVV10 with spin–orbit coupling": ["0.32 (×2): filled"]}, "charge_correction_eV": 1.82, "nearest_atoms": ["Sn -2.60 0.18 1.01", "Sn -1.30 -1.27 -1.48", "Se 1.10 1.18 -1.50", "Se 3.21 -1.11 1.30", "Sn -3.06 -3.37 0.97", "Sn 0.88 -3.49 1.36", "Se -1.01 3.43 1.14", "Se 3.13 3.45 1.18", "Se 0.88 -3.08 -1.25", "Sn 2.88 -1.13 -1.35", "Se -3.13 1.29 -1.42", "Se -5.15 -1.01 0.99", "Sn 3.06 3.03 -1.51", "Sn -0.93 3.04 -1.53", "Sn 5.18 0.82 1.41"]}], "lowest_neutral_shapes_of_the_search": [{"method": "r²SCAN+rVV10, roughly, in the small cell", "above_the_lowest_eV": 0.0, "net_spin_μB": 0, "structure": "One Sn lies 1.30 Å inwards and 0.52 Å sideways from a site of Sn, with 4 Se at 2.76, 2.83, 3.08 and 3.10 Å. Around a taken site of Sn, Se–Se has closed from 4.17 to 3.63 Å. A site of Sn is empty, and around it Se–Se is 4.11 Å, against 3.90 Å in the perfect sheet. A site of Se is empty. Of the host's atoms, these have drawn together: Se–Sn from 3.36 to 2.80 Å. Of the host's atoms, these have drawn apart: Se–Sn from 2.81 to 3.28 Å."}, {"method": "r²SCAN+rVV10, roughly, in the small cell", "above_the_lowest_eV": 0.07, "net_spin_μB": 0, "structure": "One Se lies 0.86 Å inwards and 0.73 Å sideways from a site of Se, with 3 Sn at 2.75, 2.79 and 2.98 Å. A site of Sn is empty. A site of Se is empty, and around it Sn–Sn is 4.84 Å, against 4.23 Å in the perfect sheet. Around a taken site of Se, Sn–Sn has closed from 4.17 to 3.57 Å. Of the host's atoms, these have drawn together: Se–Sn from 3.36 to 2.82 Å and Se–Sn from 3.36 to 2.88 Å."}, {"method": "r²SCAN+rVV10, roughly, in the small cell", "above_the_lowest_eV": 0.15, "net_spin_μB": 0, "structure": "One Sn lies 0.82 Å outwards and 1.09 Å sideways from a site of Sn, with 3 Se at 2.72 and 2.76 (×2) Å. From it, that site's other neighbours are 1 Se at 4.05 Å. A site of Sn is empty, and around it Se–Se is 3.72 Å, against 3.90 Å in the perfect sheet. A site of Se is empty. Of the host's atoms, these have drawn together: Se–Sn from 3.36 to 2.78 Å, Se–Sn from 3.36 to 2.80 Å, Se–Sn from 3.36 to 2.87 Å, Se–Sn from 3.36 to 2.91 Å and Se–Sn from 3.36 to 2.93 Å. Of the host's atoms, these have drawn apart: Se–Sn from 2.81 to 3.50 Å, Se–Sn from 2.81 to 3.66 Å and Se–Sn from 2.81 to 3.75 Å. The sheet bends by 0.2 Å across the cell."}], "the_same_neutral_atoms_as_another_defect": {"lower_by_eV": {"HSE06": 0.36, "r²SCAN+rVV10": 0.28}, "method": "HSE06", "net_spin_μB": 0, "structure": "One Sn lies 0.82 Å inwards and 1.28 Å sideways from a site of Sn, with 3 Se at 2.68 and 2.77 (×2) Å. A site of Sn is empty, and around it Se–Se is 4.09 Å, against 4.20 Å in the perfect sheet. A site of Se is empty. Of the host's atoms, these have drawn together: Se–Sn from 3.37 to 2.87 Å and Se–Sn from 3.37 to 2.96 Å. The sheet bends by 0.2 Å across the cell."}, "run_times": ["r²SCAN+rVV10 single point in our DFT code (48 atoms): 23 s on 4 vCPUs (AMD EPYC).", "r²SCAN+rVV10 rough relaxations of the search, up to eight in turn, in our DFT code, 17 runs (46 atoms): 88 to 1,649 s each on 4 vCPUs (AMD EPYC 9755).", "relaxations with a learned potential, and not DFT (46 atoms): 6 s on one shared H100.", "r²SCAN+rVV10 single point in our DFT code, 6 runs (98 to 100 atoms): 43 to 201 s each on 16 vCPUs (AMD EPYC, AMD EPYC 9755).", "r²SCAN+rVV10 relaxation in our DFT code, 14 runs (98 atoms): 159 to 934 s each on 16 vCPUs (AMD EPYC 9755, Intel Xeon 6975P-C, Intel Xeon Platinum 8488C).", "HSE06 single point in our DFT code (100 atoms): 12 s on one H200.", "HSE06 relaxation in our DFT code, 16 runs (98 atoms): 13 to 35 s each on one H100.", "r²SCAN+rVV10 search for a lower electronic state in our DFT code, 5 runs (98 atoms): 283 to 378 s each on 16 vCPUs (AMD EPYC 9755).", "HSE06 search for a lower electronic state in our DFT code, 6 runs (98 atoms): 32 to 42 s each on one H100.", "screened hybrid single point in our DFT code (100 atoms): 36 s on one H200.", "screened hybrid single point with a search for a lower electronic state in our DFT code, 4 runs (98 atoms): 46 to 112 s each on one H100.", "rev-vdW-DF2 single point in our DFT code (100 atoms): 33 s on 16 vCPUs (AMD EPYC).", "rev-vdW-DF2 relaxation with a search for a lower electronic state in our DFT code, 4 runs (98 atoms): 186 to 548 s each on 16 vCPUs (AMD EPYC 9755).", "r²SCAN+rVV10 spin–orbit single point in our DFT code (100 atoms): 15 s on one H200.", "r²SCAN+rVV10 spin–orbit single point with a search for a lower electronic state in our DFT code, 4 runs (98 atoms): 12 to 34 s each on one H100."]}